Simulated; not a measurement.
{"formula": "Sc6NiBi2", "space_group": "P-62m", "property": "plasma frequency and Fermi velocity", "method": {"name": "r²SCAN", "program": "The DFT code and BoltzTraP2 26.3.1", "known_error": "In our tests on 28 metals, its plasma frequencies missed the measured ones by 13% in the median and were mostly too high, most of all in the magnets Fe and FeSn, at 1.7 and 2.6 times the measured."}, "notes": ["BoltzTraP2 interpolated the bands from 108 irreducible k-points. The sums over the Fermi surface are at 300 K, without spin–orbit coupling. The plasma frequency is Drude's, unscreened. All electrons are taken to have one mean free path λ, which isn't calculated. Correlations that make electrons heavier are left out.", "These are the figures of the magnetic order that is given, and can change much with that order.", "The remaining notes are on the crystal's structure and ground state.", "r²SCAN can give a metal moments that are too large, or that the real one lacks, and can choose the wrong order."], "values": {"plasma_frequency_eV": 2.13, "rms_fermi_velocity_1e5_m_per_s": 2.45, "resistivity_times_mean_free_path_1e-16_ohm_m2": 28.2, "lowest_plasma_frequency_eV": 1.47, "highest_plasma_frequency_eV": 3.05, "resistivity_times_mean_free_path_along_best_axis_1e-16_ohm_m2": 14.5, "resistivity_times_mean_free_path_along_worst_axis_1e-16_ohm_m2": 53.5, "spin_polarisation_of_current_percent": 65}, "structure": {"cell": {"a": 7.802, "c": 3.904}, "sites": [["Sc", "3f", 0.3909, 0, 0], ["Sc", "3g", 0.7684, 0, 0.5], ["Ni", "1a", 0, 0, 0], ["Bi", "2d", "1/3", "2/3", 0.5]], "relaxed_in": "r²SCAN", "starting_structure": "a calculated one from the Open Quantum Materials Database"}, "ground_state": {"method": "r²SCAN", "program": "dft", "energy_above_hull_meV_per_atom": 9, "magnetic_order": "ferromagnetic"}, "notes_on_the_results": {"notes": ["The plasma frequency is 1.47 eV in the ab plane and 3.05 along c, with a root mean square of 2.13.", "The resistivity times λ is 53.5 × 10⁻¹⁶ Ω m² in the ab plane and 14.5 along c, with a harmonic mean of 28.2.", "The mean plasma frequency is 1.93 eV for the majority spin and 0.89 eV for the minority spin, which add in squares. In these sums the two spins have 0.44 and 0.22 states per eV and atom, with root-mean-square velocities of 2.71 and 1.79 × 10⁵ m/s. With one relaxation time, the current's spin polarisation is 65%, in favour of the majority spin."]}, "run_times": {"this_property": ["r²SCAN single point with band energies, 3 runs (9 atoms, 624 k-points, spin-polarised): from 24 s (bands at 49 k-points) to 63 s (bands at 320 k-points) on 16 vCPUs (AMD EPYC), summing to 2.0 min.", "BoltzTraP2, band interpolation and Boltzmann transport, 2 runs (9 atoms): 4 s (15 bands, 49 irreducible k-points) and 4 s (13 bands, 108 irreducible k-points) on 4 vCPUs (AMD EPYC).", "Together these used 32 vCPU-minutes."]}}